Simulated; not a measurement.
{"film": "amorphous In–Ga–Zn oxide (In:Ga:Zn = 1:2:1)", "defect": "one H in an oxygen vacancy", "method": "Plane-wave PAW DFT in VASP 6.6.1, with the potentials In_d, Ga_d_GW, Zn, O and H, at 450 eV, in a periodic amorphous cell of about 72 metal atoms, made self-consistent at the one k-point (¼, ¼, ¼). Each run begins with a rough one in PBEsol, which in a charged cell gives a BRMIX warning, as it starts from neutral atoms. Every run is a single point at a structure that r²SCAN relaxed in our DFT code, in a cell that a learned potential had quenched. A defect's structure is a minimum from a search about one site. It needn't be the lowest there, nor its charge the stable one. The cell has one defect for about 100 O, and a uniform background cancels any charge. Its O are matched to the perfect film's by the least movement, which also names any vacant site, and a distance from the defect is from the nearest of that site and its H. r²SCAN and LAK are meta-GGAs, and HSE06 is a screened hybrid. A shift is a core electron's binding energy, as XPS sees it, less its element's mean in the perfect cell. An initial-state shift has no hole, and is that of the depth of r²SCAN's 1s level, for the metals too. A shift with the hole comes from the cost in total energy of taking an electron from one atom's O 1s, In 3d, Ga 2p or Zn 2p shell and out of the cell, while the valence electrons relax, without spin, and the atoms and the other core electrons are held. That cost less the 1s level's depth is set against its mean over eight O, or two atoms of that metal, drawn at random from the perfect cell, and the difference is added to the initial-state shift. A defect's cell is aligned with the perfect one on the levels of the half of the atoms that lie furthest from the defect. The atoms described are any hydroxyl's O, the nearest metal to any H on metal and, where electrons are trapped, the nearby metal or pair of metals whose spheres gain most s electrons in r²SCAN. Beside an H, those must also match the metals that hold the electrons in our DFT code. If that leaves no O or no metal, the most changed one is added, which is that within 4 Å whose 1s level the defect moves most, up or down. In, Ga and Zn count as bonded to O within 2.65, 2.35 and 2.5 Å, and to H within 2.45, 2.2 and 2.25, and H to O within 1.3.", "film's_making": "The film is modelled by 8 cubic, periodic and stoichiometric cells of 171 atoms, with no surface and no hydrogen of their own. A learned potential cooled each from a melt, at 10 K/ps from 1,900 to 700 K, at no pressure. r²SCAN relaxed the cells to zero pressure, though a cube keeps a shear stress of about 1 GPa, and aged them: it put a vacancy (neutral, and +2) or a proton at each O, or a hydride beside each metal atom, relaxed, undid that and relaxed again, and kept any form that was over 0.04 eV lower with no O–O or metal–metal bond. A wider search can still find lower ones. A sputtered or ALD film isn't made so, and its structure may differ.", "known_errors": "An initial-state shift can have the wrong sign beside a defect: in our first 450 or so defects, r²SCAN's hole added 0.4 to 1.0 eV at a hydroxyl, and took 0.3 to 1.0 eV from a metal with trapped electrons, 0.2 ± 0.1 from a hydride's metal and 0.1 ± 0.2 from an O beside a vacancy. Beside a charged defect that was alone, with no free carriers, the shifts would be roughly 0.2 eV higher for each positive charge and lower for each negative one, which can be 100% of them, and that isn't added. The few drawn atoms leave the zero of the shifts with a hole unsure by about 0.04 eV, or 8% of a shift of 0.5 eV. In five defects' cells, a cutoff of 600 eV or four k-points moved r²SCAN's shifts by at most 0.01 eV, or 2% of their mean size. Between gases, such shifts were within about 5% of those of PySCF with all electrons, though each metal had only two or three gases. No larger cell was tried, and no second code has repeated a film.", "lab_check": "Against hydroxyls' measured O 1s shifts in eight crystalline hydroxides and oxyhydroxides, r²SCAN's were 14% (0.16 eV) off on average, mostly too small, which passes our bar of 25%. LAK's and HSE06's were 12% off. In amorphous InGaZnO₄, ZnGa₂O₄ and ZnAl₂O₄, seven separations of O 1s from a metal's line, less the same in that metal's own oxide, were 92% (0.23 eV) off in r²SCAN, which misses that bar, though the sources themselves scatter by 0.1 to 0.3 eV. The shifts of metal–metal bonds in GaSe and InSe had the right sign and were 33% too small, but are too few for a test. No shift at a vacancy or a hydride was checked.", "series": "XPS shifts: single H atoms in oxygen vacancies in amorphous In–Ga–Zn oxide (In:Ga:Zn = 1:2:1)", "cell": {"name": "cell 5, site 151", "atoms_with_no_defect": "In18 Ga36 Zn18 O99", "side_Å": 13.03, "film's_density_g/cm³": 5.66}, "charge": "−1", "hydrogen_is": "H on metal", "metals_about_the_vacant_site_in_the_perfect_film": "InGa2", "atoms_within_4_Å_of_the_defect_or_described_below,_by_their_numbers_in_this_cell,_xyz_in_Å": "the vacant site: -0.25 -0.10 0.41; H 170: 0.00 0.00 0.00; Ga 44: -0.68 0.06 -1.44; In 17: 1.35 1.05 0.93; O 89: -0.19 0.84 2.52; Ga 51: -1.31 -0.75 2.62; O 119: -0.20 -2.57 -0.69; Zn 67: 0.90 -2.50 0.89; O 150: 2.35 -1.19 0.80; O 75: -2.49 -0.29 -1.38; O 120: -1.11 1.89 -1.84; O 73: 0.43 -0.16 -2.83; O 112: -0.01 -2.06 2.53; O 136: 2.53 0.68 -1.26; O 139: 0.86 2.90 0.11; In 3: -3.23 -0.92 0.72; Ga 18: 3.01 -1.07 -0.94; Ga 29: -2.99 1.62 -1.33; Zn 69: -0.85 3.65 -0.62; O 98: 3.10 0.91 2.02; Ga 38: 1.94 1.14 -3.08; Ga 50: -1.74 -3.62 -0.66; Ga 36: -0.85 2.13 3.66", "about_this_form": ["Its H is bonded as at charge +1, and metals nearby trap the two further electrons. Except in Ga-rich films with no In, such forms nearly always lie over their site's form at +1 in HSE06, even with the Fermi level at the conduction edge.", "The film doesn't go back once this defect is undone, so its changes include a lasting rearrangement."], "atoms": [{"line": "O 1s of atom 150", "is": "the most changed O within 4 Å", "neighbours_(and_how_many_O_each_metal_has)": "Ga at 1.86 Å (4 O), Zn at 1.96 Å (4 O), Ga at 2.02 Å (5 O), In at 2.46 Å (5 O)", "from_the_defect_Å": 2.75, "in_the_perfect_film": "Ga at 1.83 Å (4 O), Zn at 1.94 Å (4 O), Ga at 1.95 Å (5 O)", "moved_from_there_Å": 0.32, "initial-state_shift_in_r²SCAN_eV": 0.22, "of_which_the_change_from_the_perfect_film_eV": 0.35, "shift_with_the_hole_eV": {"r²SCAN": 0.08, "LAK": 0.06, "HSE06": 0.07}}, {"line": "Ga 2p of atom 44", "is": "the nearest metal to an H on metal", "neighbours": "O at 1.80, 1.84 and 1.92 Å; H at 1.59 Å; nearest metal Ga at 2.79 Å", "from_the_defect_Å": 1.59, "in_the_perfect_film": "O at 1.81, 1.82, 1.85 and 1.95 Å; nearest metal Ga at 2.83 Å", "moved_from_there_Å": 0.14, "initial-state_shift_in_r²SCAN_eV": 0.39, "of_which_the_change_from_the_perfect_film_eV": 0.17, "shift_with_the_hole_eV": {"r²SCAN": 0.13, "LAK": 0.14, "HSE06": 0.11}}, {"line": "In 3d of atom 3", "is": "a metal with a share of the trapped electrons", "neighbours": "O at 2.08, 2.19, 2.31 and 2.38 Å; nearest metal Ga at 2.71 Å", "from_the_defect_Å": 3.11, "in_the_perfect_film": "O at 2.01, 2.09, 2.14, 2.16 and 2.19 Å; nearest metal Ga at 3.11 Å", "moved_from_there_Å": 0.72, "s_electrons_gained_in_r²SCAN": 0.14, "initial-state_shift_in_r²SCAN_eV": 0.13, "of_which_the_change_from_the_perfect_film_eV": 0.39, "shift_with_the_hole_eV": {"r²SCAN": -0.3, "LAK": -0.31, "HSE06": -0.31}}, {"line": "Ga 2p of atom 51", "is": "a metal with a share of the trapped electrons", "neighbours": "O at 1.85, 1.85 and 1.95 Å; nearest metal In at 2.71 Å", "from_the_defect_Å": 2.54, "in_the_perfect_film": "O at 1.81, 1.83, 1.85 and 1.94 Å; nearest metal Zn at 2.94 Å", "moved_from_there_Å": 0.6, "s_electrons_gained_in_r²SCAN": 0.07, "initial-state_shift_in_r²SCAN_eV": -0.22, "of_which_the_change_from_the_perfect_film_eV": -0.32, "shift_with_the_hole_eV": {"r²SCAN": -0.68, "LAK": -0.74, "HSE06": -0.73}}], "other_atoms_within_4_Å": {"columns": "the atom (and its neighbours), its distance from the defect in Å, its initial-state shift in r²SCAN, and the change in that from the perfect film, in eV", "rows": ["In 17 (5 O and 1 H, was 5 O) 1.95 0.69 0.29", "O 89 (InGa2) 2.31 0.13 0.05", "O 119 (InGaZn) 2.66 0.17 0.07", "Zn 67 (4 O) 2.70 -0.17 0.04", "O 75 (In2Ga2) 2.86 0.11 -0.18", "O 120 (Ga2Zn2) 2.86 -0.10 -0.05", "O 73 (Ga3) 2.87 -0.01 -0.11", "O 112 (InGaZn) 2.90 -0.48 -0.09", "O 136 (InGa2Zn) 2.91 0.43 -0.10", "O 139 (In2Zn) 3.02 -0.41 0.01", "Ga 18 (4 O) 3.33 0.06 0.06", "Ga 29 (5 O) 3.65 -0.41 -0.09", "Zn 69 (5 O) 3.79 -0.34 0.07", "O 98 (In2Ga) 3.81 -0.20 -0.04", "Ga 38 (5 O) 3.82 0.01 -0.08", "Ga 50 (4 O) 3.97 -0.15 0.01", "Ga 36 (4 O) 3.98 0.57 0.03"]}, "initial-state_shifts_in_r²SCAN_of_the_cell's_98_O": {"mean_change_from_the_perfect_film_of_the_10_within_4_Å_eV": -0.01, "greatest_eV": {"here": 1.03, "at_the_same_sites_in_the_perfect_film": 1.03}, "number_over_+0.8_eV": {"here": 3, "at_the_same_sites_in_the_perfect_film": 4}}, "rough_addition_to_the_shifts_beside_the_defect_if_it_were_alone,_with_no_background_or_free_carriers,_as_a_point_charge_in_the_film's_calculated_static_permittivity_eV": -0.21, "mean_seconds_for_one_hole_on_16_vCPUs,_with_the_last_two_starting_from_r²SCAN's_orbitals": {"the start in PBEsol": 317, "r²SCAN": 536, "LAK": 588, "HSE06": 3164}, "run_times": ["r²SCAN ground state, with core levels and field gradients, in VASP, 2 runs (171 atoms): 551 to 885 s each on 16 vCPUs (AMD EPYC, Intel Xeon).", "single points with a core hole in r²SCAN, then LAK, then HSE06, in VASP, 4 runs (171 atoms): 3,929 to 5,170 s each on 16 vCPUs (AMD EPYC, Intel Xeon).", "LAK ground state, with core levels and field gradients, in VASP (171 atoms): 811 s on 16 vCPUs (AMD EPYC).", "HSE06 ground state, with core levels and field gradients, in VASP (171 atoms): 2,850 s on 16 vCPUs (Intel Xeon)."]}